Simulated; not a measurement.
{"property": "hyperfine couplings of a paramagnetic defect, as ESR and ENDOR would see them", "host": "rock-salt MgO", "formula": "MgO", "defect": "Cd on a site of Mg", "symbol": "Cd_Mg", "charge": 1, "spin_S": "1/2", "method": "Every coupling is calculated by DFT, and not measured, in the plane-wave PAW program VASP 6.6.1 (a patched build), with the tensors as in Szász, Hornos, Marsman and Gali (Phys. Rev. B 88, 075202). Each is under its method's name: the screened hybrid HSE06; DD-PBE0, an unscreened hybrid with a share of 1/ε∞ = 0.333 of exact exchange (with ε∞ from r²SCAN in our DFT code); the meta-GGA r²SCAN; or the GGA PBEsol. With less exact exchange a trapped carrier tends to spread further. The cell has 160 sites, on r²SCAN's lattice from our DFT code, with the Γ point alone, a cutoff of 405 eV and the PAW files Cd_GW, Mg_pv and O. The starting structure and the spin came from an earlier search over sites, shapes and spins, in r²SCAN and HSE06 in our DFT code. That state was first relaxed more tightly in HSE06 in that program. HSE06 relaxed it at that spin, aiming at forces under 0.05 eV/Å. Each method was then made self-consistent at that one structure and spin, from HSE06's orbitals. The contact term includes VASP's perturbative term for the core's polarisation at O, which VASP finds with a GGA's potential in every method. It leaves out the frozen core's polarisation at Cd and Mg. The calculation is scalar-relativistic, with no spin–orbit coupling, and so has no g shift and no orbital term. It has no vibrations either. Nuclear spins, moments and abundances are from EasySpin's table, after Stone (IAEA INDC(NDS)-0658 and 0650).", "lab_check": "For nuclei other than transition-metal guests' own, the method passed its check against 73 measured couplings of 45 centres: HSE06's median error in a coupling's size was 7%, with 65 within 30%. DD-PBE0's was 7%, r²SCAN's 10% and PBEsol's 19%. HSE06's median error in 16 measured quadrupole couplings' sizes was 8%, and 58 of 71 centres had the point group of their source's model. Signs weren't checked, and many of the measured values were read from abstracts or from others' tables. Another 8 measured centres have no finished calculation.", "known_error": "In tests in HSE06 on a few centres, the largest coupling of the atom with the most spin changed by up to 7% in a cell twice as large (5 centres, in SiC, AlN, Si₃N₄ and HfO₂), by up to 3% with a higher cutoff and finer grids (9 centres), and by under 1% when relaxed further (10). In the first two of those tests, weaker couplings changed by up to 11% and 6%. All of those were at the Γ point. For five more centres in smaller cells of InGaZnO₄, In₂O₃ and ZnO, three of them at a mean-value point, the higher cutoff and finer grids changed none by over 4%. In narrower gaps the spin reaches further, and the errors are larger: for Se⁺ in Si, in PBEsol, 512 sites on a mesh changed the nearest Si's coupling by about 20%, and a weaker one by over a factor of two. Each PAW file was tested on a few small radicals or free ions, against all-electron X2C in PySCF in the same functional, with the coupling's operator by our own code. Each isotope below has VASP's error in a for the worst test with s-like spin, and for the worst with pure p or d spin, whose a comes from polarisation alone, where there was such a test. Those errors are percentages of the all-electron HSE06 value, and a positive one lies on the side away from zero. With p or d spin, much of r²SCAN's and PBEsol's difference from HSE06 in a is this error in the core's treatment, so b and the atoms' spins compare the functionals more fairly. The field gradients weren't tested in that way. Quadrupole couplings of B, Zn, Ga, Ge and In may be somewhat off. Searching 47 defects again, with three times the random moves, found a state that was over 0.1 eV lower at 5 of their 154 stable charges (3%), all in oxides.", "definitions": "Couplings are for H = S·A·I, with the state's whole spin S, and include the sign of the isotope's magnetic moment. The isotropic part a is the contact term. The axial part b is half of the dipolar principal value of largest size, so an axial tensor has a + 2b along its axis and a − b across it. At g = 2, 28.0 MHz splits a line by 1 mT. Vzz is the electric field gradient's principal value of largest size, and η is |Vxx − Vyy|/|Vzz|. In the methods other than HSE06, b and Vzz are from the principal values whose axes lie nearest to HSE06's. An atom's spin is the net spin, in electrons, of all the space that is nearer to it than to any other atom, so a vacancy's is shared among its neighbours. The parts by angular momentum are those within its PAW sphere, which misses much of a diffuse orbital and can take in some of a neighbour's. Places are in Å from the defect's middle. They and the axes are in the Cartesian frame of the primitive cell below. A small v is a vacancy.", "notes": ["The a of Cd is rough here, as it leaves out the core's polarisation. VASP's term for that is 13% of it in HSE06, 11% of it in DD-PBE0, 17% of it in r²SCAN and 28% of it in PBEsol."], "structure_in_HSE06": {"in_words": "One Cd lies on a 6-fold site of Mg, with 6 O at 2.15 to 2.23 Å.", "atoms_as_element_x_y_z_spin": ["Cd 0.00 0.00 0.00 0.12", "O 0.00 0.00 -2.15 0.19", "O 0.00 0.00 2.15 0.19", "O 0.00 -2.15 0.00 0.19", "O 0.00 2.15 0.00 0.19", "O 2.23 0.00 0.00 -0.01", "O -2.23 0.00 0.00 -0.01"]}, "spin_on_all_atoms_by_element": {"HSE06": {"Cd": 0.12, "Mg": -0.01, "O": 0.89}, "DD-PBE0": {"Cd": 0.12, "Mg": -0.02, "O": 0.89}, "r²SCAN": {"Cd": 0.12, "Mg": -0.01, "O": 0.89}, "PBEsol": {"Cd": 0.12, "Mg": 0.0, "O": 0.88}}, "isotopes": {"¹¹¹Cd": {"I": "1/2", "γ/2π_MHz/T": -9.069, "natural_abundance_percent": 12.8, "tests_on_radicals": {"with s-like spin": {"all_electron_a_in_HSE06_MHz": -3658, "VASP's_error_percent": {"HSE06": -2, "r²SCAN": -4, "PBEsol": 2}}, "VASP's_error_in_b_in_HSE06_percent": 3}}, "¹⁷O": {"I": "5/2", "γ/2π_MHz/T": -5.774, "Q_barn": -0.0256, "natural_abundance_percent": 0.038, "tests_on_radicals": {"with s-like spin": {"all_electron_a_in_HSE06_MHz": -275, "VASP's_error_percent": {"HSE06": 3, "r²SCAN": 15, "PBEsol": 6}}, "with pure p spin": {"all_electron_a_in_HSE06_MHz": -58.8, "VASP's_error_percent": {"HSE06": 5, "r²SCAN": 69, "PBEsol": 19}}, "VASP's_error_in_b_in_HSE06_percent": 2}}, "²⁵Mg": {"I": "5/2", "γ/2π_MHz/T": -2.608, "Q_barn": 0.199, "natural_abundance_percent": 10.0, "tests_on_radicals": {"with s-like spin": {"all_electron_a_in_HSE06_MHz": -177, "VASP's_error_percent": {"HSE06": 0, "r²SCAN": -6, "PBEsol": 0}}, "VASP's_error_in_b_in_HSE06_percent": 1}}}, "about_the_shells": "No symmetry was imposed on the runs. The approximate point group has those of the crystal's operations that keep the nearby atoms within 0.07 Å (0.2 Å in a flexible network, if its bonds match), and the main spins and their couplings within 15%, in HSE06 or on a mesh if one was run. Spins and tensors are averaged over it, since the supercell and its k-point often have less symmetry than the defect. Where they split like nuclei by more than that, the group found is too low. A shell is the nuclei of one element that lie about as far from the defect's middle and whose principal values match within about 5% of the largest, by symmetry or by chance. Its values are their mean, and its place, neighbours and axis are those of one of them. Only the defect's own atoms, those with the most spin and the most strongly coupled are given, and none that lies nearly as close to the defect's image in the next cell. The values are for one frozen structure, whose spin can be gathered on fewer atoms than ESR finds. A real centre that hops or tunnels between like distortions shows their average, and one on another of the host's sites may differ.", "approximate_point_group": "D4h", "shells": [{"nucleus": "¹¹¹Cd", "count": 1, "role": "the defect's own", "place_Å": "0.00 0.00 0.00", "from_the_nearest_atom_with_the_most_spin_Å": 2.15, "neighbours": "6 O at 2.15 to 2.23 Å", "spin_on_each_atom": {"HSE06": 0.124, "DD-PBE0": 0.124, "r²SCAN": 0.121, "PBEsol": 0.12}, "spin_in_its_sphere_in_HSE06": {"s": -0.022, "p": -0.024, "d": 0.16}, "isotropic_a_MHz": {"HSE06": 524, "DD-PBE0": 620, "r²SCAN": 337, "PBEsol": 196}, "axial_b_MHz": {"HSE06": 63.9, "DD-PBE0": 65.2, "r²SCAN": 60.0, "PBEsol": 57.1}, "principal_values_in_HSE06_MHz": [652, 460, 460], "axis_of_b_in_HSE06": "1.00 0.00 0.00"}, {"nucleus": "¹⁷O", "count": 4, "role": "the one with the most spin in HSE06", "place_Å": "0.00 -2.15 0.00", "neighbours": "5 Mg at 2.11 to 2.16 Å and 1 Cd at 2.15 Å", "spin_on_each_atom": {"HSE06": 0.195, "DD-PBE0": 0.203, "r²SCAN": 0.17, "PBEsol": 0.153}, "spin_in_its_sphere_in_HSE06": {"s": 0.004, "p": 0.171}, "isotropic_a_MHz": {"HSE06": -24.2, "DD-PBE0": -28.2, "r²SCAN": -29.7, "PBEsol": -14.3}, "core's_part_of_a_in_HSE06_MHz": 27.5, "axial_b_MHz": {"HSE06": -32.5, "DD-PBE0": -34.3, "r²SCAN": -28.0, "PBEsol": -24.3}, "principal_values_in_HSE06_MHz": [-89.1, 8.41, 8.22], "axis_of_b_in_HSE06": "0.00 1.00 0.00", "quadrupole_coupling_eQVzz/h_MHz": {"HSE06": -5.17, "DD-PBE0": -5.39, "r²SCAN": -4.49, "PBEsol": -4.18}, "η_in_HSE06": 0.0}, {"nucleus": "¹⁷O", "count": 2, "place_Å": "2.23 0.00 0.00", "from_the_nearest_atom_with_the_most_spin_Å": 3.1, "neighbours": "5 Mg at 2.02 to 2.12 Å and 1 Cd at 2.23 Å", "spin_on_each_atom": {"HSE06": -0.009, "DD-PBE0": -0.011, "r²SCAN": -0.006, "PBEsol": -0.003}, "spin_in_its_sphere_in_HSE06": {"s": -0.001, "p": -0.007}, "isotropic_a_MHz": {"HSE06": 7.7, "DD-PBE0": 9.23, "r²SCAN": 5.75, "PBEsol": 3.16}, "core's_part_of_a_in_HSE06_MHz": -1.12, "axial_b_MHz": {"HSE06": 0.78, "DD-PBE0": 0.94, "r²SCAN": 0.5, "PBEsol": 0.03}, "principal_values_in_HSE06_MHz": [9.26, 6.92, 6.92], "axis_of_b_in_HSE06": "1.00 0.00 0.00", "quadrupole_coupling_eQVzz/h_MHz": {"HSE06": -0.67, "DD-PBE0": -0.64, "r²SCAN": -0.61, "PBEsol": -0.76}, "η_in_HSE06": 0.0}, {"nucleus": "¹⁷O", "count": 8, "place_Å": "2.10 0.00 -4.20", "from_the_nearest_atom_with_the_most_spin_Å": 2.94, "neighbours": "6 Mg at 2.09 to 2.11 Å", "spin_on_each_atom": {"HSE06": 0.008, "DD-PBE0": 0.006, "r²SCAN": 0.012, "PBEsol": 0.014}, "spin_in_its_sphere_in_HSE06": {"p": 0.007}, "isotropic_a_MHz": {"HSE06": -0.54, "DD-PBE0": -0.54, "r²SCAN": -1.39, "PBEsol": -0.48}, "core's_part_of_a_in_HSE06_MHz": 1.18, "axial_b_MHz": {"HSE06": -1.48, "DD-PBE0": -1.26, "r²SCAN": -2.08, "PBEsol": -2.24}, "principal_values_in_HSE06_MHz": [-3.5, 0.95, 0.94], "axis_of_b_in_HSE06": "0.71 0.00 -0.70", "quadrupole_coupling_eQVzz/h_MHz": {"HSE06": 0.13, "DD-PBE0": 0.12, "r²SCAN": 0.16, "PBEsol": 0.17}, "η_in_HSE06": 0.69}, {"nucleus": "¹⁷O", "count": 8, "place_Å": "0.00 2.10 -4.21", "from_the_nearest_atom_with_the_most_spin_Å": 2.94, "neighbours": "6 Mg at 2.07 to 2.11 Å", "spin_on_each_atom": {"HSE06": 0.007, "DD-PBE0": 0.006, "r²SCAN": 0.009, "PBEsol": 0.011}, "spin_in_its_sphere_in_HSE06": {"p": 0.006}, "isotropic_a_MHz": {"HSE06": -0.49, "DD-PBE0": -0.53, "r²SCAN": -1.05, "PBEsol": -0.34}, "core's_part_of_a_in_HSE06_MHz": 1.02, "axial_b_MHz": {"HSE06": -1.31, "DD-PBE0": -1.15, "r²SCAN": -1.65, "PBEsol": -1.73}, "principal_values_in_HSE06_MHz": [-3.1, 0.83, 0.8], "axis_of_b_in_HSE06": "0.00 -0.67 0.74", "quadrupole_coupling_eQVzz/h_MHz": {"HSE06": 0.1, "DD-PBE0": 0.09, "r²SCAN": 0.11, "PBEsol": 0.11}}, {"nucleus": "²⁵Mg", "count": 4, "place_Å": "0.00 -2.14 2.14", "from_the_nearest_atom_with_the_most_spin_Å": 2.14, "neighbours": "6 O at 2.07 to 2.14 Å", "spin_on_each_atom": {"HSE06": -0.004, "DD-PBE0": -0.005, "r²SCAN": -0.003, "PBEsol": -0.002}, "spin_in_its_sphere_in_HSE06": {"p": -0.001}, "isotropic_a_MHz": {"HSE06": 1.15, "DD-PBE0": 1.19, "r²SCAN": 1.05, "PBEsol": 0.98}, "axial_b_MHz": {"HSE06": 0.07, "DD-PBE0": 0.07, "r²SCAN": 0.05, "PBEsol": 0.06}, "principal_values_in_HSE06_MHz": [1.28, 1.11, 1.06], "axis_of_b_in_HSE06": "1.00 0.00 0.00", "quadrupole_coupling_eQVzz/h_MHz": {"HSE06": 1.48, "DD-PBE0": 1.51, "r²SCAN": 1.39, "PBEsol": 1.24}, "η_in_HSE06": 0.84}, {"nucleus": "²⁵Mg", "count": 4, "place_Å": "0.00 0.00 -4.26", "from_the_nearest_atom_with_the_most_spin_Å": 2.11, "neighbours": "6 O at 2.06 to 2.11 Å", "spin_on_each_atom": {"HSE06": 0.004, "DD-PBE0": 0.004, "r²SCAN": 0.004, "PBEsol": 0.004}, "spin_in_its_sphere_in_HSE06": {"p": 0.001, "d": 0.001}, "isotropic_a_MHz": {"HSE06": 0.78, "DD-PBE0": 0.78, "r²SCAN": 0.42, "PBEsol": 0.19}, "axial_b_MHz": {"HSE06": -0.39, "DD-PBE0": -0.4, "r²SCAN": -0.36, "PBEsol": -0.31}, "principal_values_in_HSE06_MHz": [1.17, 1.16, 0.0], "axis_of_b_in_HSE06": "0.00 0.00 1.00", "quadrupole_coupling_eQVzz/h_MHz": {"HSE06": 1.13, "DD-PBE0": 1.25, "r²SCAN": 0.71, "PBEsol": 0.6}, "η_in_HSE06": 0.08}], "agreement_between_methods": {"about": "Each is against HSE06. The overlap is 1 − Σ|s − s′|/Σ(|s| + |s′|) over all atoms, and is 1 where their spins are the same. The counts and the mean are over the shells above that have a principal value of 5 MHz or more in HSE06, and the mean is of the changes' sizes, in the principal value whose axis lies nearest to that of HSE06's largest.", "DD-PBE0": {"overlap_of_the_atoms'_spins": 0.97, "shells_with_the_same_sign_of_a": "3 of 3", "same_strongest_shell": true, "mean_change_in_the_largest_principal_value_percent": 15}, "r²SCAN": {"overlap_of_the_atoms'_spins": 0.91, "shells_with_the_same_sign_of_a": "3 of 3", "same_strongest_shell": true, "mean_change_in_the_largest_principal_value_percent": 20}, "PBEsol": {"overlap_of_the_atoms'_spins": 0.84, "shells_with_the_same_sign_of_a": "3 of 3", "same_strongest_shell": true, "mean_change_in_the_largest_principal_value_percent": 49}}, "host_crystal": {"space_group": "Fm-3m", "primitive_cell_Å": ["2.1019 -2.1019 0.0000", "-2.1019 0.0000 -2.1019", "2.1019 2.1019 0.0000"], "supercell_matrix": [[1, 4, 5], [-1, -2, 3], [3, -2, -1]], "nearest_image_Å": 12.6}, "run_times": ["a rough start in PBEsol or PBEsol+U, an HSE06 relaxation, and the couplings in HSE06 and then in the three other methods, in VASP (160 atoms): 3,180 s on 16 vCPUs (Intel Xeon)."]}